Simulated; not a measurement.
{"formula": "Ga2SnGeS6", "space_group": "Fdd2", "property": "the gap and the moments in a hybrid functional", "method": {"name": "a hybrid functional, starting from the crystal as relaxed in r²SCAN+rVV10", "program": "dft", "settings": {"hybrid": "PBE0"}, "run_in": "PBE0", "as_run": ["The DFT code calculated the crystal as relaxed in r²SCAN+rVV10, with no atom moved, in PBE0, which has 25% exact exchange at every range, with the rest of exchange and correlation from PBE."], "in_general": "Bands and any moments are made self-consistent in the hybrid from the ground state's magnetic order, with atoms held and without spin–orbit coupling. The less a crystal screens, the more exact exchange it needs. In our tests against 125 nonmagnetic solids' measured gaps, HSE06 was mostly nearer where PBE0 gave under 5 eV, which averaged 0.5 too wide. PBE0 was nearer above. Beyond 6.5 eV both fell short. The DFT code gives the levels and the moments, and our own scripts find the band edges among them."}, "notes": ["The DFT code calculated the crystal as relaxed in r²SCAN+rVV10, with no atom moved, in PBE0, which has 25% exact exchange at every range, with the rest of exchange and correlation from PBE."], "values": {"band_gap_by_PBE0_in_eV": 2.9}, "structure": {"cell": {"a": 7.167, "b": 45.27, "c": 11.646}, "sites": [["Ga", "16b", 0.0075, 0.1844, 0], ["Ga", "16b", 0.0268, 0.1336, 0.2306], ["Sn", "16b", 0.04, 0.3256, 0.0976], ["Ge", "8a", 0, 0, 0.3129], ["Ge", "8a", 0, 0, 0.8022], ["S", "16b", -0.0021, 0.0397, 0.2031], ["S", "16b", 0.0135, 0.3695, 0.924], ["S", "16b", -0.0049, 0.1441, 0.8933], ["S", "16b", 0.0074, 0.2544, 0.1773], ["S", "16b", 0.0172, 0.0392, 0.6861], ["S", "16b", 0.0923, 0.1809, 0.1857]], "relaxed_in": "r²SCAN+rVV10", "starting_structure": "a calculated one from the Materials Project"}, "notes_on_the_results": {"notes": ["Band gap (PBE0): 2.90 eV, direct, at Γ. r²SCAN+rVV10's own gap is 1.51 eV, and direct."]}, "run_times": {"this_calculation": ["PBE0 single point with band energies (40 atoms, 9 k-points, bands at 4 k-points): 92 s on 32 vCPUs (AMD EPYC)."]}}